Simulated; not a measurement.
{"formula": "Nb3Ir2Pt", "space_group": "P4/mmm", "property": "Bader charges", "method": {"name": "r²SCAN, with Bader's analysis of the density", "program": "our DFT code", "known_error": "In our tests on over 100 crystals, our DFT code's and VASP's mean charges of an element differed by 0.01 e in the median, and by about 0.3 e at most, in perchlorates, where our DFT code's match a calculation with all the electrons."}, "notes": ["A Bader charge is not an oxidation state: in a salt it's usually smaller, and in an alloy it also counts how the atoms share the space.", "Our own script averages the atoms' charges, and gives any maximum of the density on a bond between two like atoms of a non-metal or metalloid to those atoms.", "Electrons between the atoms, as in an electride, count as an atom's unless the density has a maximum there.", "The values leave out spin–orbit coupling."], "values": {"mean_charges_e": {"Nb": 1.19, "Ir": -1.22, "Pt": -1.12}, "mean_basin_volumes_Å3": {"Nb": 12.9, "Ir": 18.8, "Pt": 19.5}}, "structure": {"cell": {"a": 2.841, "c": 11.862}, "sites": [["Nb", "1a", 0, 0, 0], ["Nb", "2g", 0, 0, 0.3268], ["Ir", "2h", 0.5, 0.5, 0.1659], ["Pt", "1d", 0.5, 0.5, 0.5]], "relaxed_in": "r²SCAN", "starting_structure": "a calculated one from the Alexandria database"}, "ground_state": {"method": "r²SCAN", "program": "our DFT code", "energy_above_hull_meV_per_atom": 0, "magnetic_order": "none"}, "run_times": {"this_property": ["Our DFT code, r²SCAN single point with Bader charges (6 atoms, 864 k-points): 14 s on 4 vCPUs (AMD EPYC)."]}}